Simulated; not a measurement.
{"step": "Si2Cl6* → SiCl2SiCl3* + Cl*", "covered_by": "Me-amd*, 3 in the cell, or 1.9 a nm²", "abbreviations": {"Me-amd": "N,N'-dimethylacetamidinate, C4H9N2"}, "face": "NiSi(111)", "about": "Part of a network of reactions for the thermal atomic layer deposition of NiSi on itself. The slab was cut from the crystal at rev-vdW-DF2's lattice (a = 5.156, b = 3.364, c = 5.600 Å), and is 8.2 Å thick, with its lowest 57% of atoms held and Ni and Si outermost. In rev-vdW-DF2 it had the lowest surface energy, by only 1 to 3%, of 39 endings of 9 low-index faces that aren't polar, each in its smallest cell, at chemical potentials midway between those of the film's equilibria with its two neighbouring solids. In rev-vdW-DF2's tests of this slab with Cl, CO and an adatom, a finer k-mesh than the energies' moved an energy of adsorption by up to 0.01 eV (0.8%), a wider cell (where the site was the same) by 0.009 eV (0.7%), and more held layers by 0.03 eV (2.3%), where the percentages are of those energies' mean size.", "method": "Plane-wave PAW DFT in our DFT code. rev-vdW-DF2 made the structures and vibrations, from starts that learned potentials proposed, and r²SCAN+rVV10, optB88-vdW and RPBE are single points on those structures. optB88-vdW is close kin to rev-vdW-DF2, so their agreement shows little. RPBE has no dispersion, so it binds large fragments too weakly, to the slab and to each other. A star marks what is adsorbed. Energies are electronic, with no zero-point energy unless they say so. PET-MAD ran with D3 dispersion. The slab is Ni56Si64, with its lowest 68 atoms held, in a cell of 1.54 nm² by 27.5 Å, with a dipole correction. Its k-mesh is 2×2 shifted for structures and 3×3 shifted for energies, which are extrapolated from a Gaussian smearing of 0.2 eV. Each energy had a search for lower electronic states. rev-vdW-DF2's also tested for a magnet, and the other methods have spin only where it found one. In a bond or a structure the slab's atoms are marked (s) and the layer's (l), and z is from the slab's highest atom under the layer alone. Atoms count as bonded within 1.22 times the sum of their covalent radii plus 0.1 Å, and hollows of different stacking aren't told apart. Wavenumbers are with the slab held still, so by the reduced mass the stretch of a bond to one of its atoms is too low, by up to about half where that atom is much the lighter. The layer is held still too, so the stretch of a heavy atom's bond to one of its light atoms can be several times too low. The layer's copies are spectators, and whatever the equation names is added to them. Every structure has that same count, which stay whole on the slab but are arranged anew, and its energy is taken against the layer alone, as its own search arranged it, which needn't be the lowest way. What is added can squeeze the spectators into the rest of a small cell, which can cost more than on a wide face at this coverage. Only a metal atom that is added, bare or in a complex, may bond to spectators, and not if one of its ligands is their like. Any other bond to one counts as another species, and so as another step. Whether such a layer would form, or last at a process's temperature, isn't tested here. Each reactant and product is at its lowest found, in a cell of its own with the whole layer. But Si2Cl6* was sought by landing the free molecule, so a lower form may lie behind a barrier. A path may pass through such a form, and the values still count from the given one.", "the_layer_alone_in_rev-vdW-DF2": {"copies_by_their_bonds": {"C to 1 Si; N to 1 Si (×2)": 2, "N to 1 Si (×2)": 1}}, "search": "The learned potential PET-MAD began 18 scans and 40 guesses with the bonds half made, tried tops in 112 further arrangements of the spectators, and refined the lowest. DFT tried 3 of its lowest paths, and a lower one may exist. Moves between sites, of the spectators too, are taken to be faster than the step.", "known_errors": ["Against 15 barriers of small molecules on Ru, Rh, Ir and NiAl, derived from measurements (three are those of functionals that match molecular beams, one of them RPBE), the mean absolute error was 0.41 eV (46% of the mean size) in rev-vdW-DF2, 0.50 (55%) in r²SCAN+rVV10, 0.35 (39%) in optB88-vdW and 0.16 (18%) in RPBE. On average rev-vdW-DF2 put the 7 from the gas 0.56 eV (77%) too low, the 5 splittings on the surface 0.29 eV (31%) too low and the 3 recombinations 0.28 eV (22%) too high. In rev-vdW-DF2, 29 differences between them of over 0.2 eV (0.87 on average) were 58% off, and 86% had the right sign. So rev-vdW-DF2 missed our pass mark (0.2 eV and 25%, with differences under 50% off and 85% right in sign). RPBE met it. Trends between faces are barely tested. No measured case had a halogen, a precursor or a large ligand, or was on Mo or a silicide.", "That check is of clean faces. Among spectators only two values were checked, water's binding among O on Ru and CO's barrier to burning among O on Rh (with 0.44 of a layer, against the measured 0.5), and the mean absolute error was 0.18 eV (20% of the mean size) in rev-vdW-DF2, 0.33 (37%) in r²SCAN+rVV10, 0.18 (21%) in optB88-vdW and 0.27 (30%) in RPBE. These are too few for a pass.", "A lower arrangement may exist. A fragment that is no step's reactant has seldom had such a start.", "Of 161 random states and tops on covered faces, a search twice as long from another seed found one lower by over 0.1 eV for 29 (18%), by 1.12 eV at most, and only a higher one for 25. It found one for 1 of the 2 that had none.", "In 14 random cases with no spin in the narrower cells, VASP's r²SCAN+rVV10 gave the saddles' heights over their two ends within 0.008 eV of this program's on average (1.0% of their mean size), and 0.04 eV at worst."], "outcome": "The top is a saddle that was converged on DFT's forces, with a negative curvature along its mode. DFT relaxations from its two sides gave the structures before and after it. Those could stop at 0.05 eV/Å, so either may be a shelf and no true minimum.", "top_above_the_reactants_eV": {"covered": {"rev-vdW-DF2": 0.52, "r²SCAN+rVV10": 0.73, "optB88-vdW": 0.47, "RPBE": 0.88, "range": "0.41 eV, 63% of their mean size (0.26 eV without RPBE)"}, "clean": {"rev-vdW-DF2": 0.41, "r²SCAN+rVV10": 0.53, "optB88-vdW": 0.45, "RPBE": 0.88}}, "top_above_the_free_molecule_eV": {"covered": {"rev-vdW-DF2": -0.16, "r²SCAN+rVV10": 0.01, "optB88-vdW": -0.45, "RPBE": 1.49, "range": "1.94 eV, 368% of their mean size (0.46 eV without RPBE)", "signs": "differ, but only by RPBE's"}, "clean": {"rev-vdW-DF2": -0.13, "r²SCAN+rVV10": -0.05, "optB88-vdW": -0.26, "RPBE": 1.27}}, "rise_of_the_top_from_the_clean_face_eV": {"rev-vdW-DF2": -0.03, "r²SCAN+rVV10": 0.06, "optB88-vdW": -0.19, "RPBE": 0.22, "range": "0.41 eV, 328% of their mean size (0.25 eV without RPBE)", "signs": "differ"}, "rates": {"about": "By transition-state theory, at kT/h over the highest in free energy of the top and the two sides, with no tunnelling, diffusion or count of equivalent paths. Where two fragments meet, a constant is per site, and is to be multiplied by both coverages. The adsorbate's atoms vibrate harmonically on a rigid slab, with imaginary modes and those under 50 cm⁻¹ raised to that, which understates the entropy of what is loosely bound. They leave out the layer's own vibrations and the entropy of its arrangements. The products apart have no energy here, so no rise to them is counted.", "°C": [200, 300, 400], "forward": {"rev-vdW-DF2_zero_point_change_to_the_top_eV": -0.04, "rev-vdW-DF2_prefactor_over_the_top_at_300_°C_per_s": "3.2e+12", "log10_rate_constant_per_s": {"rev-vdW-DF2": [7.4, 8.3, 9.0], "r²SCAN+rVV10": [5.1, 6.5, 7.4], "optB88-vdW": [7.8, 8.7, 9.3], "RPBE": [3.5, 5.1, 6.2], "range": [4.3, 3.6, 3.1], "range_without_RPBE": [2.7, 2.2, 1.9]}}, "from_the_gas": {"about": "Of an ideal gas that is trapped at every collision, and then either leaves or takes this step, on 15 sites a nm². It assumes a free way to where the path begins, which may be a ready hole in the layer, so the real chance may be orders of magnitude lower.", "collisions_per_site_and_s_at_10_Pa": [4900.0, 4500.0, 4100.0], "log10_chance_per_collision_if_the_way_in_is_free": {"rev-vdW-DF2": [-3.2, -3.3, -3.3], "r²SCAN+rVV10": [-4.9, -4.7, -4.6], "optB88-vdW": [-0.3, -0.7, -1.1], "RPBE": [-20.7, -17.7, -15.6], "range": [20.4, 17.0, 14.5], "range_without_RPBE": [4.6, 4.0, 3.5]}}}, "in_rev-vdW-DF2": {"apart": {"Si2Cl6*": "it lies clear of the slab", "Cl*": "Cl to 1 Si"}, "along_the_path": {"before": {"eV_against_the_top_on_the_structures_mesh": -0.38, "parting_Si5–Cl7_Å": 2.04, "bonded": "it lies clear of the slab"}, "top": {"eV_against_the_top_on_the_structures_mesh": 0.0, "parting_Si5–Cl7_Å": 2.17, "bonded": "Cl to 1 Ni"}, "after": {"eV_against_the_top_on_the_structures_mesh": -1.09, "parting_Si5–Cl7_Å": 3.39, "bonded": "Si to 1 Si; Cl to 1 Si"}}, "at_the_top": {"bonds_to_the_slab_Å": {"Cl7–Ni(s)": [2.52]}, "own_bonds_Å": {"Cl1–Si2": 2.08, "Si2–Cl3": 2.08, "Si2–Cl4": 2.06, "Si2–Si5": 2.38, "Si5–Cl6": 2.08, "Si5–Cl7": 2.17, "Si5–Cl8": 2.14}, "bader_charge_e": -0.47, "bader_charges_e": {"Cl1": -0.72, "Si2": 2.03, "Cl3": -0.74, "Cl4": -0.74, "Si5": 1.86, "Cl6": -0.73, "Cl7": -0.7, "Cl8": -0.73}, "work_function_eV": {"the_layer_alone": 3.22, "with_it": 3.76}, "wavenumbers_cm-1": "69i 27 34 36 47 52 56 72 86 91 121 125 137 166 175 195 214 262 378 404 491 515 530 542", "to_the_nearest_spectators_Å": ["Cl3–H(l) 2.73", "Cl6–C(l) 3.32", "Cl4–C(l) 3.44"], "structure_Å": "Cl1 0.00 0.00 5.85; Si2 0.25 -0.52 3.86; Cl3 -1.61 -1.09 3.13; Cl4 0.81 1.23 2.91; Si5 1.74 -2.35 3.54; Cl6 3.60 -1.81 4.30; Cl7 1.77 -4.11 2.27; Cl8 0.87 -3.41 5.19; Ni(s) 1.54 -3.63 -0.20; H(l) -3.75 0.50 2.57; C(l) 6.26 -2.76 2.56; C(l) -0.27 4.43 2.27"}}, "notes": ["Some of the clean face's values are from a cell of another width.", "In RPBE the reactant lies above the free molecule at this structure, so barriers and rates from that state mean little there."], "run_times": ["a search for a fragment's layers with the learned potential PET-MAD (240 atoms): 5,788 s on 16 vCPUs (AMD EPYC).", "anneals by molecular dynamics, and relaxations with a learned potential, and not DFT (165 atoms): 123 s on one shared H100.", "relaxations with a learned potential, and not DFT (165 atoms): 2 s on one shared H100.", "rev-vdW-DF2 relaxation of a slab in our DFT code, 5 runs (165 atoms): 231 to 911 s each on 16 vCPUs (AMD EPYC, Intel Xeon).", "rev-vdW-DF2 single point on a slab in our DFT code, with a search for lower electronic states, 3 runs (165 to 173 atoms): 83 to 925 s each on 16 vCPUs (AMD EPYC, Intel Xeon).", "a search for a fragment's poses with the learned potential PET-MAD (128 atoms): 609 s on 16 vCPUs (AMD EPYC).", "a search for a step's saddles with the learned potential PET-MAD, 2 runs (128 to 173 atoms): 1,497 to 6,457 s each on 16 vCPUs (AMD EPYC, Intel Xeon).", "a search for a fragment's poses among spectators with the learned potential PET-MAD (173 atoms): 1,766 s on 16 vCPUs (AMD EPYC).", "rev-vdW-DF2 search for a saddle and its ends in our DFT code, with the learned potential PET-MAD choosing the steps (173 atoms): 1,819 s on 16 vCPUs (AMD EPYC).", "r²SCAN+rVV10 single point on a slab in our DFT code, with a search for lower electronic states, 2 runs (165 to 173 atoms): 395 to 564 s each on 16 vCPUs (AMD EPYC, Intel Xeon).", "optB88-vdW single point on a slab in our DFT code, with a search for lower electronic states, 2 runs (165 to 173 atoms): 143 to 149 s each on 16 vCPUs (AMD EPYC).", "RPBE single point on a slab in our DFT code, with a search for lower electronic states, 2 runs (165 to 173 atoms): 95 to 126 s each on 16 vCPUs (AMD EPYC).", "rev-vdW-DF2 force constants of an adsorbate by finite differences in our DFT code, 2 runs (173 atoms): 1,326 to 1,350 s each on 16 vCPUs (Intel Xeon)."]}